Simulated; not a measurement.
{"formula": "NiSnO3", "space_group": "R-3", "property": "magnetic ground state among collinear orders", "method": {"name": "r²SCAN+U (U = 2.4 eV on Ni)", "program": "dft", "known_error": "On oxides and halides with a U in our tests, it told rightly whether a magnet has a net moment or is an antiferromagnet in 158 of 184, missed measured ordered moments by 0.3 μB on average, and gave an order to 10 of 11 that really have none. Its competing phases and elements may have used one too. Put on one zero, their energies agreed within 0.13 meV per atom in nine of ten, but about one magnetic run in fifty ended in another state."}, "notes": ["The moments are spins alone, and a site's is that within a sphere whose radius is about 0.4 of its atom's shortest bond.", "The values with spin–orbit coupling rest on a further run, with no atom moved and the spins started along c. All the others leave it out.", "In our tests on oxides of divalent Mn or Ni, the gap in r²SCAN with a U was mostly too narrow, by up to 1.8 eV."], "caution": "Some of these results are doubtful; see the notes after them.", "values": {"magnetic_order": "antiferromagnetic", "kind_of_order_is_decided_in_this_method": true, "net_moment_μB_per_formula_unit": 0.0, "site_moments_μB": {"Ni": [1.71, -1.71], "O": [0.06, -0.06]}, "with_spin_orbit": {"sizes_of_spin_moments_μB": {"Ni": 1.71}}, "without_it_on_the_same_k_points": {"sizes_of_spin_moments_μB": {"Ni": 1.71}}, "list_of_orders": [{"order": "the ground state's order (spins opposed in none of the Ni–Ni pairs at 3.08 Å and all at 4.11 Å)", "energy_meV_per_magnetic_atom": -2.2}, {"order": "spins opposed in 1/3 of the Ni–Ni pairs at 3.08 Å and all at 4.11 Å", "energy_meV_per_magnetic_atom": -0.2}, {"order": "parallel spins", "energy_meV_per_magnetic_atom": 0}, {"order": "spins opposed in 1/3 of the Ni–Ni pairs at 3.08 Å and none at 4.11 Å", "energy_meV_per_magnetic_atom": 0.1}, {"order": "spins opposed in all of the Ni–Ni pairs at 3.08 Å and none at 4.11 Å", "energy_meV_per_magnetic_atom": 3.2}]}, "structure": {"cell": {"a": 5.257, "c": 13.988}, "sites": [["Ni", "6c", 0, 0, 0.147], ["Sn", "6c", 0, 0, 0.3536], ["O", "18f", 0.0026, 0.3015, 0.251]], "relaxed_in": "r²SCAN+U (U = 2.4 eV on Ni)", "starting_structure": "a calculated one from the Materials Project"}, "ground_state": {"method": "r²SCAN+U", "program": "dft", "energy_above_hull_meV_per_atom": 52}, "notes_on_the_results": {"notes": ["By their coarse meshes of k-points, the list's energies can be several meV off.", "Another structure of this formula, one built by analogy with a form of PbNiO₃, in space group R3c, lies 30 meV per atom below the crystal.", "Spins are parallel out to 3.08 Å, and opposed in all of the Ni–Ni pairs at 4.11 Å and in none at 5.26 Å. The spins form alternating (001) layers, 4.7 Å apart.", "This is the lowest state found from nine collinear starts. The list's distances and energies, per Ni, are from rougher runs with fewer k-points, on the structure relaxed from parallel spins. With the full k-points, and relaxed only where that promised a gain, this state lies 2.2 meV per Ni below parallel spins. Relaxing this order promised next to no gain, so its structure is the one to which the parallel start relaxed. The list leaves out further states, from +2.2 up."]}}